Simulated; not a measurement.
{"formula": "BaTeSe3", "space_group": "Pnma", "property": "surface energy and band edges", "of": {"face": "(0 1 1)", "termination": "half a plane of Te, with Se at 1.03 Å beneath it as cut"}, "method": {"name": "r²SCAN+rVV10 on a slab, with HSE06 for the band edges that are marked so", "program": "dft", "known_error": "In our tests on ten faces, ionisation energies were on average 0.4 eV off in HSE06 and 0.8 in r²SCAN, and up to 1.1 and 1.7 too low (MgO), and seven faces' affinities 0.3 and 0.4 eV off on average, and up to 0.9 and 1.2; the surface energy is untested."}, "notes": ["The cut leaves half of one plane on each side, and a face that ends in a whole plane can have very different values.", "The cut breaks 7.8 Ba–Se (3.49 to 3.74 Å) and 3.9 Te–Se (2.54 Å) bonds per nm², for the two new faces together.", "The slab is bare and stoichiometric. A learned potential (PET-OMat) chose its cut and starting positions, from which r²SCAN+rVV10 relaxed it, with its middle held. A reconstruction may have been missed.", "The values leave out spin–orbit coupling.", "The remaining notes are on the crystal's structure and ground state.", "The gap in r²SCAN+rVV10 is typically 20 to 30% too narrow, by our tests."], "values": {"surface_energy_J_per_m2": 0.41, "ionisation_energy_eV": 5.44, "electron_affinity_eV": 3.97, "ionisation_energy_hse06_eV": 5.7, "electron_affinity_hse06_eV": 3.81, "gap_at_face_eV": 1.46, "tensile_surface_stress_averaged_over_directions_N_per_m": 0.6, "outer_atoms_move_out_from_slab_middle_A": {"Te": -0.27}}, "structure": {"cell": {"a": 7.561, "b": 7.218, "c": 11.449}, "sites": [["Ba", "4c", 0.2459, 0.25, 0.0868], ["Te", "4c", 0.4714, 0.25, 0.7547], ["Se", "4c", 0.1372, 0.25, 0.5533], ["Se", "8d", 0.1304, 0.5168, 0.8441]], "relaxed_in": "r²SCAN+rVV10", "starting_structure": "a calculated one from the Alexandria database", "slab": {"atoms": 60, "thickness_A": 18.3, "surface_cell": {"a": 7.56, "b": 13.53, "gamma": 90.0}}}, "ground_state": {"method": "r²SCAN+rVV10", "program": "dft", "energy_above_hull_meV_per_atom": 0, "magnetic_order": "none"}, "notes_on_the_results": {"notes": ["Relaxing forms new Te–Se bonds of 2.53 Å in place of severed ones.", "Another cut of this face gives 0.34 J/m²."]}, "run_times": {"this_property": ["The learned potential PET-OMat, first guess at the structure, which DFT may not use (20 atoms): 12 s on 4 vCPUs (Intel Xeon).", "The learned potential PET-OMat, screening and relaxations of candidate slabs, 3 runs (at most 128 atoms): from 30 s (1 face) to 8.3 min (15 faces) on 16 vCPUs (AMD EPYC), summing to 11 min.", "r²SCAN+rVV10 relaxation in a fixed cell, 8 runs (cell with vacuum): from 11 s (20 atoms, 9 k-points, 6 steps) to 3.5 min (60 atoms, 6 k-points, 6 steps) on 16 vCPUs, summing to 7.3 min.", "r²SCAN+rVV10 single point, 8 runs (cell with vacuum): from 16 s (40 atoms, 6 k-points) to 40 s (60 atoms, 6 k-points) on 16 vCPUs, summing to 3.1 min.", "r²SCAN+rVV10 single point, 7 runs: from 16 s (20 atoms, 3×3×3 k-mesh) to 27 s (40 atoms, 2 k-points, cell with vacuum) on 4 vCPUs (AMD EPYC), summing to 2.4 min.", "r²SCAN+rVV10 single point with band energies, 4 runs (cell with vacuum): from 33 s (40 atoms, 9 k-points, bands at 16 k-points) to 1.8 min (60 atoms, 6 k-points, bands at 14 k-points) on 16 vCPUs (AMD EPYC), summing to 4.9 min.", "r²SCAN+rVV10 single point with band energies, 2 runs (20 atoms, bands at 1 k-point): 16 s (18 k-points) and 18 s (24 k-points) on 4 vCPUs (AMD EPYC).", "HSE06 single point with band energies (20 atoms, 24 k-points, bands at 4 k-points): 62 s on 32 vCPUs (Intel Xeon).", "HSE06 single point, 4 runs (cell with vacuum): from 28 s (20 atoms, 4 k-points) to 2.1 min (40 atoms, 4 k-points) on 16 vCPUs, summing to 4.5 min.", "Together these used 8.9 vCPU-hours.", "These runs were for 4 cuts of its faces together."]}}